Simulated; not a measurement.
{"formula": "YCo2In", "space_group": "Pmma", "property": "vacancy", "of": {"defect": "In vacancy", "charge": 0}, "method": {"name": "r²SCAN supercell, relaxed in a fixed cell", "program": "dft", "known_error": "In 25 pure metals the vacancy's energy was 0.3 eV from the measured one on average and up to 1.1 eV off; no alloy or metallic compound was checked, and of magnetic compounds only two oxides, whose O vacancies were 0.3 and 0.9 eV too high."}, "notes": ["It is in an antiferromagnetic supercell of 64 atoms that repeats every 9.4 Å.", "In the compound the chemical potential of In is at most its element's, and wherever it is lower, the vacancy costs less by as much.", "The remaining notes are on the crystal's structure and ground state.", "r²SCAN puts the magnetic metals Cr, Fe and Co too low in energy beside many of their compounds, so one that has been made can seem unstable, most of all where that element is among its competing phases.", "r²SCAN can give a metal moments that are too large, or that the real one lacks, and can choose the wrong order."], "caution": "The crystal's structure or ground state is in some doubt; see the notes after the results.", "values": {"formation_energy_with_its_atom_put_in_its_element_eV": 1.74, "the_same_with_no_atom_moved_eV": 1.97, "element_as": "tetragonal In (space group I4/mmm)", "change_of_net_moment_muB": 0.3}, "structure": {"cell": {"a": 4.982, "b": 4, "c": 7.289}, "sites": [["Y", "2e", 0.25, 0, 0.2917], ["Co", "2b", 0, 0.5, 0], ["Co", "2e", 0.25, 0, 0.9179], ["In", "2f", 0.25, 0.5, 0.6494]], "relaxed_in": "r²SCAN", "starting_structure": "a calculated one from the Materials Project"}, "ground_state": {"method": "r²SCAN", "program": "dft", "energy_above_hull_meV_per_atom": 23, "magnetic_order": "antiferromagnetic", "kind_of_order_is_decided_in_this_method": false}, "notes_on_the_results": {"notes": ["Relaxing moves the nearest atoms: 4 Co by 0.02 Å outwards on average; 6 Y by 0.11 Å inwards on average; 2 In by 0.02 Å inwards.", "A learned potential (PET-OMat) gave DFT its first guess, and found no other low minimum by pushing the atoms around this vacancy.", "The remaining notes are on the crystal's structure and ground state.", "The magnetic order is undecided, since the lowest states are too close to rank with confidence."]}, "run_times": {"this_property": ["The learned potential PET-OMat, relaxations of a supercell with a vacancy (63 atoms, 1 defect position): 30 s on 16 vCPUs (AMD EPYC).", "r²SCAN relaxation in a fixed cell, 2 runs (18 k-points, spin-polarised, 4 steps): 1.8 min (64 atoms) and 1.9 min (63 atoms) on 16 vCPUs (AMD EPYC).", "r²SCAN single point, 3 runs (spin-polarised): from 29 s (16 atoms, 480 k-points) to 4.7 min (63 atoms, 120 k-points) on 16 vCPUs (AMD EPYC), summing to 6.7 min.", "r²SCAN single point (16 atoms, 72 k-points, spin-polarised): 31 s on 4 vCPUs (AMD EPYC).", "Together these used 2.9 vCPU-hours.", "Its runs, timed or not, include those on the perfect crystal, but not any shared ones behind its element's energy."]}}